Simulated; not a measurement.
{"formula": "Mg2Pt3Al9", "space_group": "Cmcm", "property": "electric field gradients and quadrupole couplings", "method": {"name": "r²SCAN", "program": "dft", "known_error": "These runs use's own PAW data, which differ from the ground state's."}, "notes": ["The gradients are for atoms at rest. Vzz is the tensor's principal value of largest size. A coupling is the size of eQVzz/h, for the isotope's tabulated quadrupole moment Q (Stone, IAEA, INDC(NDS)-0833, 2021). A site's number counts its element's sites in the structure's order.", "Spin–orbit coupling is left out, which can move the gradients at and beside Pt. In our tests it moved some heavy elements' by next to nothing, and Bi's in Bi₂Se₃ by over half."], "caution": "Some of these results are doubtful; see the notes after them.", "values": {"sites": {"Mg": {"Vzz_1e21_V_per_m2": 0.36, "asymmetry": 0.4, "isotope": "25Mg", "quadrupole_coupling_size_MHz": 1.73, "highest_NQR_line_MHz": 0.505}, "Pt1": {"Vzz_1e21_V_per_m2": -9.11, "asymmetry": 0.77, "Vzz_axis": "at 43° to its shortest bond (to Al)"}, "Pt2": {"Vzz_1e21_V_per_m2": 7.21, "asymmetry": 0.44, "Vzz_axis": "at 37° to its shortest bond (to Al)"}, "Al1": {"Vzz_1e21_V_per_m2": -1.85, "asymmetry": 0.36, "isotope": "27Al", "quadrupole_coupling_size_MHz": 6.57, "highest_NQR_line_MHz": 1.92}, "Al2": {"Vzz_1e21_V_per_m2": 2.75, "asymmetry": 0.26, "isotope": "27Al", "quadrupole_coupling_size_MHz": 9.74, "highest_NQR_line_MHz": 2.88}, "Al3": {"Vzz_1e21_V_per_m2": -1.94, "asymmetry": 0.41, "isotope": "27Al", "quadrupole_coupling_size_MHz": 6.89, "highest_NQR_line_MHz": 2.0}, "Al4": {"Vzz_1e21_V_per_m2": 2.1, "asymmetry": 0.46, "isotope": "27Al", "quadrupole_coupling_size_MHz": 7.45, "highest_NQR_line_MHz": 2.15}}}, "structure": {"cell": {"a": 12.958, "b": 7.512, "c": 9.365}, "sites": [["Mg", "8g", 0.1619, 0.166, 0.25], ["Pt", "4a", 0, 0, 0], ["Pt", "8e", 0.3296, 0, 0], ["Al", "4c", 0, 0.8722, 0.25], ["Al", "8f", 0, 0.3307, 0.066], ["Al", "8g", 0.1048, 0.5572, 0.25], ["Al", "16h", 0.1689, 0.1657, 0.5795]], "relaxed_in": "r²SCAN", "starting_structure": "a guess, made by putting other elements into another crystal's structure, and relaxing or resizing it with learned potentials"}, "ground_state": {"method": "r²SCAN", "program": "dft", "energy_above_hull_meV_per_atom": 28, "magnetic_order": "none"}, "notes_on_the_results": {"notes": ["At Pt1, a coarser mesh of k-points changes the gradient by 5%.", "By Löwdin's projections in the DFT code, Pt1's d orbitals hold 9.03 electrons, and dxy + dx²−y² − (dxz + dyz)/2 − dz² is +0.07, with z along the axis of Vzz; Pt2's d orbitals hold 9.03 electrons, and dxy + dx²−y² − (dxz + dyz)/2 − dz² is −0.03, with z along the axis of Vzz. These counts move charge from anions to cations, so they compare only between sites with like neighbours, and to about 0.03 electron. A positive imbalance makes Vzz more positive, but uneven p orbitals, which aren't counted, often outweigh it.", "The gradient at Pt1 and Pt2 is what is left of large parts that cancel.", "At Mg, Al1, Al2, Al3 and Al4, a coarser mesh of k-points may change the gradient by up to a quarter, or by 0.04 × 10²¹ V/m² where it is small.", "We haven't compared a gradient at Pt1 and Pt2 with measurement, so the known error doesn't cover it."]}, "run_times": {"this_property": ["r²SCAN single point with electric field gradients (28 atoms, 240 k-points): 81 s on 4 vCPUs (Intel Xeon).", "r²SCAN single point with electric field gradients on a coarser k-mesh as a check (28 atoms, 144 k-points): 49 s on 4 vCPUs (Intel Xeon).", "r²SCAN single point (28 atoms, 192 k-points): 18 s on 16 vCPUs (AMD EPYC).", "Together these used 13 vCPU-minutes."]}}